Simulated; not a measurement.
{"formula": "V2Rh3Pt3", "space_group": "P-6m2", "property": "magnetic moments under pressure", "method": {"name": "r²SCAN, from cells of slightly less and more volume with the shape and atoms relaxed, at 0 K", "program": "dft", "known_error": "In our tests of r²SCAN on three strongly magnetic metals, the net moment's fall with pressure was within 12% of the measured one in two of them, but three times too small in YFe₂, and in 29 crystals whose d ln m/d ln V was 1 or more, another meta-GGA found no magnetic order in half, and typically differed by a factor of two in the rest."}, "notes": ["The values leave out spin–orbit coupling.", "The remaining notes are on the crystal's structure and ground state.", "r²SCAN can give a metal moments that are too large, or that the real one lacks, and can choose the wrong order."], "caution": "The crystal's structure or ground state is in some doubt; see the notes after the results.", "values": {"log_moment_slope_with_log_volume": 13.3, "hydrostatic_bulk_modulus_GPa": 263}, "structure": {"cell": {"a": 5.464, "c": 4.342}, "sites": [["V", "1a", 0, 0, 0], ["V", "1d", "1/3", "2/3", 0.5], ["Rh", "3j", 0.4975, 0.5025, 0], ["Pt", "3k", 0.8342, 0.1658, 0.5]], "relaxed_in": "r²SCAN", "starting_structure": "a calculated one from the Open Quantum Materials Database"}, "ground_state": {"method": "r²SCAN", "program": "dft", "energy_above_hull_meV_per_atom": 18, "magnetic_order": "ferrimagnetic", "kind_of_order_is_decided_in_this_method": false}, "notes_on_the_results": {"notes": ["With 2% less and more volume (steps of 0.02 in ln V), and the shape and atoms relaxed, in the same magnetic order, the pressure changes by +5.59 and −4.93 GPa, which is a bulk modulus of 263 GPa. Each 1% of volume changes a by 0.34% and c by 0.32%.", "The integral of the spin density's size, which is 0.27 μB per atom, changes by −21.67% when squeezed and by +31.69% when stretched, so d ln m/d ln V is 13.34. The net moment changes by +0.068 and −0.127 μB per formula unit.", "The remaining notes are on the crystal's structure and ground state.", "Another structure of this formula, one from OQMD in space group Pm, lies 17 meV per atom below the crystal.", "The magnetic order is undecided, since the lowest states are too close to rank with confidence."]}, "run_times": {"this_property": ["r²SCAN relaxation in a fixed cell, 5 runs (8 atoms, 972 k-points, spin-polarised): from 25 s (2 steps) to 66 s (3 steps) on 16 vCPUs (Intel Xeon), summing to 3.4 min."]}}